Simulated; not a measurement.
{"formula": "Sc2MgAl", "space_group": "P4/mmm", "property": "optical response and colour of a metal", "method": {"name": "r²SCAN", "program": "dft", "known_error": "In our tests on 21 metals, its reflectance near 633 nm missed the measured one by 4 percentage points in the median, but by 19 to 28 in copper, TiN and AuAl₂, and in an earlier test by 38 in VN."}, "notes": ["The spectrum is that of independent particles, without local fields or spin–orbit coupling. The free electrons' damping isn't calculated, but taken as 0.1 eV. The transitions between bands are smeared by 0.1 eV, and their lifetimes, which would smooth peaks and dips, are left out.", "A reflectance is a flat surface's at normal incidence, and the colour is that of its mirror reflection in daylight. They and ε are means over polarisations. The film is free-standing and has that mean ε, and the sunlight is AM1.5G. The sphere is far smaller than the wavelength, and a value for a range is a mean over photon energy.", "The lowest plasmon is taken as the first energy at which ε₁ rises through zero with an ε₂ under 2, or under 5 if that zero is sharp. The strongest peak of energy loss can lie far higher. Over 8 eV ε₁ often grazes zero, so the plasmon can be many eV wide, and another zero could have counted. Its energy hasn't been tested against measurement."], "structure": {"cell": {"a": 4.876, "c": 3.516}, "sites": [["Sc", "2e", 0, 0.5, 0.5], ["Mg", "1a", 0, 0, 0], ["Al", "1c", 0.5, 0.5, 0]], "relaxed_in": "r²SCAN", "starting_structure": "a calculated one from the Open Quantum Materials Database"}, "values": {"unscreened_plasma_energy_of_free_electrons_eV": 4.07, "least_unscreened_plasma_energy_over_polarisations_eV": 4.01, "polarisation_of_plasmon_and_onset": "none, as they are those of the mean ε", "lowest_plasmon_eV": 13.19, "interband_onset_eV": null, "reflectance_percent": {"450 nm": 53, "550 nm": 59, "633 nm": 58, "650 nm": 58}, "permittivity_at_633_nm": {"ε1": -1.9, "ε2": 24}, "interband_ε2": {"0.5 eV": 4.8, "0.75 eV": 8.2, "1 eV": 15, "1.25 eV": 25, "1.5 eV": 30, "2 eV": 23, "3 eV": 11, "5 eV": 8.6}, "plasmonic_quality_−ε1/ε2_at_633_nm": 0.08, "colour_CIELAB": {"L*": 81, "a*": -2, "b*": 5, "C*": 5}, "sunlight_absorbed_by_an_opaque_piece_percent": 45, "daylight_through_a_10_nm_film_percent": 23, "width_of_hyperbolic_range_eV": 0.0, "absorption_of_a_small_sphere_in_water_um2_per_um3": {"400 to 700 nm": 18, "700 to 1350 nm": 4.2}, "mean_interband_ε2_from_800_to_2500_nm": 17}, "ground_state": {"method": "r²SCAN", "program": "dft", "energy_above_hull_meV_per_atom": 20, "magnetic_order": "none"}, "notes_on_the_results": {"notes": ["The free electrons' plasma energy is 4.07 eV (4.0 across c and 4.2 along c). The mean ε₁ first rises through zero at 0.75 eV, but with an ε₂ of 12 that is too damped to count as a plasmon. The lowest zero that is sharp, or has little loss, is the plasmon at 13.19 eV.", "Up to 8 eV, the mean ε₂ of the transitions between bands has local peaks of 30 at 1.5 eV and 10 at 5.4 eV. It is already over 1 at 0.3 eV, the lowest energy that is looked at, so no onset is given. A clear window, in which it stays under 1 just above the plasmon, is looked for only where the plasmon lies under 5 eV.", "Between 0.5 and 5 eV, a small sphere of it in water absorbs with its most prominent peak at 4.23 eV, where its cross-section for each volume is 62 μm² per μm³ and ε is −0.90 + 5.6i for the polarisation that absorbs most. The sphere's plasmon needs ε₁ near −3.5 and a small ε₂.", "From 4.17 eV to 4.38 eV, ε₁ is negative for one polarisation and positive for another, and that is the widest of several such stretches. But to count as hyperbolic it has to be larger in size than ε₂ in both, and no such range is 0.05 eV wide. Within that stretch it comes nearest at 4.27 eV, where ε is −0.66 + 5.4i across c and 0.70 + 6.2i along c.", "The remaining notes are on the crystal's structure and ground state.", "The crystal lies 20 meV per atom above another structure of this formula, one from the Materials Project in space group Fm-3m."]}, "run_times": {"this_property": ["r²SCAN single point with independent-particle optics (4 atoms, 686 k-points, 55 bands, k·p interpolation between the k-points): 33 s on 4 vCPUs (AMD EPYC)."]}}